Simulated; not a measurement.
{"formula": "V3W4Mo", "space_group": "P4/mmm", "property": "relaxed structure and formation energy", "method": {"name": "r²SCAN", "program": "dft", "known_error": "On alloys and other crystals with few anions or none in our tests, it missed measured formation enthalpies by 0.05 eV per atom and volumes by 1.5% on average. Its competing phases and elements may have used any of our builds. Put on one zero, their energies agreed within 0.13 meV per atom in nine of ten, but about one magnetic run in fifty ended in another state."}, "notes": ["A learned potential took the relaxation's first steps, and DFT finished it. No distortion of lower symmetry was looked for, except any that an order of spins or orbitals brings, so the crystal may be unstable against one.", "The values with spin–orbit coupling rest on a further run, with no atom moved. All the others leave it out.", "The hull is built from a list of measured and predicted phases of these elements, in the same method. Most of those were relaxed by a learned potential and then loosely by DFT, which in a few left the potential's cell as it was.", "In our tests the cohesive energies of 22 transition metals missed by 0.4 eV per atom on average, and a compound carries its elements' errors in proportion.", "The states at the Fermi level are averaged over about 0.1 eV.", "A label such as V1 counts that element's sites, in the structure's order.", "The formation energy is relative to bcc V, bcc W and bcc Mo.", "Our list of phases has no other structure of this formula, so none was compared."], "structure": {"cell": {"a": 3.091, "c": 12.357}, "sites": [["V", "1a", 0, 0, 0], ["V", "2g", 0, 0, 0.247], ["W", "2h", 0.5, 0.5, 0.1238], ["W", "2h", 0.5, 0.5, 0.3712], ["Mo", "1b", 0, 0, 0.5]], "relaxed_in": "r²SCAN", "before_relaxation": {"source": "a calculated one from the Alexandria database", "space_group": "P4/mmm", "cell": {"a": 3.11, "c": 12.425}, "sites": [["V", "1a", 0, 0, 0], ["V", "2g", 0, 0, 0.247], ["W", "2h", 0.5, 0.5, 0.1238], ["W", "2h", 0.5, 0.5, 0.371], ["Mo", "1b", 0, 0, 0.5]]}}, "values": {"formation_energy_eV_per_atom": -0.085, "energy_above_hull_meV_per_atom": 20, "cohesive_energy_eV_per_atom": 6.52, "band_gap_eV": 0.0, "states_at_fermi_level_per_eV_per_atom": 0.53, "unenhanced_sommerfeld_coefficient_mJ_per_K2_per_mol_of_atoms": 1.25, "density_g_per_cm3": 13.84, "volume_Å3_per_atom": 14.76, "magnetic_order": "none", "formation_energy_with_spin_orbit_eV_per_atom": -0.078, "band_gap_with_spin_orbit_eV": 0.0, "states_at_fermi_level_with_spin_orbit_per_eV_per_atom": 0.53, "dimensions_of_bonding": 3, "is_polar": false, "nearest_neighbours_Å": {"V–W": 2.66, "W–Mo": 2.7}, "neighbours": {"V1": "8 W at 2.67 Å and 6 V (2 at 3.05 and 4 at 3.09 Å)", "V2": "8 W (4 at 2.66 and 4 at 2.67 Å), 5 V (1 at 3.05 and 4 at 3.09 Å) and 1 Mo at 3.13 Å", "W1": "8 V (4 at 2.66 and 4 at 2.67 Å) and 6 W (2 at 3.06 and 4 at 3.09 Å)", "W2": "4 V at 2.67 Å, 4 Mo at 2.70 Å and 6 W (1 at 3.06, 4 at 3.09 and 1 at 3.18 Å)", "Mo": "8 W at 2.70 Å, 4 Mo at 3.09 Å and 2 V at 3.13 Å"}, "lowest_mixture_of_other_formulas": [{"formula": "VW2", "space_group": "I4/mmm", "share_of_atoms": 0.75, "formation_energy_eV_per_atom": -0.096, "structure_is_from": "OQMD"}, {"formula": "VMo", "space_group": "Pm-3m", "share_of_atoms": 0.25, "formation_energy_eV_per_atom": -0.13, "structure_is_from": "OQMD"}], "energy_above_that_mixture_meV_per_atom": 20}, "notes_on_the_results": {"notes": ["No lower state came from starting with parallel or opposed spins."]}, "run_times": {"relaxation_and_ground_state": ["The learned potential PET-OMat, first guess at the structure, which DFT may not use (8 atoms): 9 s on 4 vCPUs (Intel Xeon).", "r²SCAN single point, 10 runs: from 8 s (8 atoms, 256 k-points, light settings) to 26 s (16 atoms, 128 k-points, spin-polarised, light settings) on 4 vCPUs (AMD EPYC), summing to 2.6 min.", "r²SCAN single point (16 atoms, 128 k-points, spin-polarised, light settings): 14 s on 16 vCPUs (Intel Xeon).", "r²SCAN relaxation (8 atoms, 288 k-points, 5 steps): 16 s on 4 vCPUs (AMD EPYC).", "r²SCAN relaxation (8 atoms, 726 k-points, 4 steps): 10 s on 16 vCPUs (AMD EPYC).", "r²SCAN single point with band energies (8 atoms, 392 k-points, bands at 198 k-points): 23 s on 4 vCPUs (AMD EPYC).", "r²SCAN single point with density of states (8 atoms, 200 k-points, 1,600-point k-mesh for the density of states): 19 s on 4 vCPUs (AMD EPYC).", "r²SCAN+SOC single point with density of states (8 atoms, 200 k-points, 1,600-point k-mesh for the density of states): 18 s on 16 vCPUs (AMD EPYC).", "Together these used 26 vCPU-minutes."]}}